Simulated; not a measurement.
{"formula": "Ba2La3NpN6", "space_group": "C2/m", "property": "magnetic ground state among collinear orders", "method": {"name": "r²SCAN", "program": "dft", "known_error": "On compounds of Ce, Yb and the actinides in our tests, it told rightly whether a magnet has a net moment or is an antiferromagnet in 29 of 41, and gave moments to 30 of 43 that have no magnetic order."}, "notes": ["The moments are spins alone, and a site's is that within a sphere whose radius is about 0.4 of its atom's shortest bond.", "A label such as N1 counts that element's sites, in the structure's order.", "The values with spin–orbit coupling rest on a further run, with no atom moved and the spins started along c. All the others leave it out. A small change in an actinide's spin doesn't show that the coupling matters little.", "The polarisation is averaged over about 0.1 eV.", "A partly filled 5f shell has several states in r²SCAN, and a calculation can end in one that is up to 0.1 eV per atom above the lowest, with another gap and another ranking of the magnetic orders. In our tests, r²SCAN's volumes for metals with moments on uranium, plutonium or americium ran from 6% too small to 15% too large.", "The moments on neptunium are the spins alone, without the orbital moment, which opposes the spin and is usually as large or larger. The real moments on neptunium, and their order, may be quite different, and in many such metals they vanish.", "r²SCAN can give a metal moments that are too large, or that the real one lacks, and can choose the wrong order."], "caution": "Some of these results are doubtful; see the notes after them.", "values": {"magnetic_order": "ferromagnetic", "kind_of_order_is_decided_in_this_method": false, "net_moment_μB_per_formula_unit": 1.59, "magnetisation_T": 0.081, "site_moments_μB": {"Np": 1.39, "N1": -0.04, "N2": -0.08}, "spin_polarisation_at_fermi_level_percent": 60, "with_spin_orbit": {"sizes_of_spin_moments_μB": {"Np": 1.27}, "net_spin_moment_μB_per_formula_unit": 1.47}, "without_it_on_the_same_k_points": {"sizes_of_spin_moments_μB": {"Np": 1.39}, "net_spin_moment_μB_per_formula_unit": 1.58}, "list_of_orders": [{"order": "parallel spins", "energy_meV_per_magnetic_atom": 0}, {"order": "spins opposed in none of the Np–Np pairs at 6.36 Å, all at 6.53 Å and half at 6.70 Å", "energy_meV_per_magnetic_atom": 0.7}, {"order": "spins opposed in none of the Np–Np pairs at 6.36 Å, none at 6.53 Å and all at 6.70 Å", "energy_meV_per_magnetic_atom": 8.4}, {"order": "spins opposed in half of the Np–Np pairs at 6.36 Å, none at 6.53 Å and half at 6.70 Å", "energy_meV_per_magnetic_atom": 10.2}, {"order": "spins opposed in all of the Np–Np pairs at 6.36 Å, none at 6.53 Å and all at 6.70 Å", "energy_meV_per_magnetic_atom": 11.1}]}, "structure": {"cell": {"a": 6.528, "b": 11.711, "c": 6.365, "beta": 110.03}, "sites": [["Ba", "4g", 0, 0.1697, 0], ["La", "2c", 0, 0, 0.5], ["La", "4h", 0, 0.3503, 0.5], ["Np", "2b", 0, 0.5, 0], ["N", "4i", 0.2969, 0, 0.2679], ["N", "8j", 0.2036, 0.3753, 0.2248]], "relaxed_in": "r²SCAN", "starting_structure": "a calculated one from the Alexandria database"}, "ground_state": {"method": "r²SCAN", "program": "dft", "energy_above_hull_meV_per_atom": 59}, "notes_on_the_results": {"notes": ["By their coarse meshes of k-points, the list's energies can be several meV off.", "The magnetic order is undecided, since the lowest states are too close to rank with confidence. The values are for one of them.", "This is the lowest state found from eight collinear starts. The list's distances and energies, per Np, are from rougher runs with fewer k-points, on the structure relaxed from parallel spins. The list leaves out further states, from +12.6 up.", "The ground state's Fermi level lies about 0.5 eV above a gap of about 0.7 eV, with 1 electron between them for every 12 atoms. DFT can miss strong correlation in the 5f bands of neptunium, so the real states at the Fermi level may be quite different."]}}